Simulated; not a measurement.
{"formula": "PuCuAsF", "space_group": "P4/nmm", "property": "band gap", "method": {"name": "HSE06, without phonons or spin–orbit coupling", "program": "dft", "known_error": "In our tests HSE06 left no gap in two magnets that are measured to have one of about 1 eV or more."}, "notes": ["The calculation keeps the crystal's symmetry, so it could miss a gap that needs orbitals or charges to order, or atoms to pair.", "The remaining notes are on the crystal's structure and ground state.", "A partly filled 5f shell has several states in r²SCAN, and a calculation can end in one that is up to 0.1 eV per atom above the lowest, with another gap and another ranking of the magnetic orders.", "DFT can miss strong correlation in the 5f bands of plutonium, so the real states at the Fermi level may be quite different.", "The ground state's two gaps alone don't show whether spin–orbit coupling has inverted the bands.", "r²SCAN can give a metal moments that are too large, or that the real one lacks, and can choose the wrong order."], "caution": "The crystal's structure or ground state is in some doubt; see the notes after the results.", "structure": {"origin_choice": 2, "cell": {"a": 3.95, "c": 8.474}, "sites": [["Pu", "2c", 0.25, 0.25, 0.3124], ["Cu", "2a", 0.75, 0.25, 0], ["As", "2c", 0.25, 0.25, 0.8238], ["F", "2b", 0.75, 0.25, 0.5]], "relaxed_in": "r²SCAN", "starting_structure": "a calculated one from the Alexandria database"}, "values": {"band_gap_eV": 0.0}, "ground_state": {"method": "r²SCAN", "program": "dft", "energy_above_hull_meV_per_atom": 0, "band_gap_eV": 0.0, "band_gap_with_spin_orbit_eV": 0.07, "magnetic_order": "antiferromagnetic"}, "notes_on_the_results": {"notes": ["The bands touch, cross or nearly do, so any gap is under 0.05 eV.", "The band edges aren't followed once the gap has closed, so how far the bands overlap or have crossed is unknown.", "The remaining notes are on the crystal's structure and ground state.", "The ground state's moments on plutonium are the spins alone, without the orbital moments that spin–orbit coupling brings. The real moments on plutonium, and their order, may be quite different, or they may vanish.", "A distortion to a lower symmetry shifts atoms by up to 0.03 Å, which is averaged out in the structure that is given.", "The ground state's bands, in r²SCAN, touch or overlap only slightly, and that functional can close a real gap."]}, "run_times": {"this_property": ["HSE06 single point with band energies, 8 runs (8 atoms, 120 k-points, spin-polarised): from 9.2 min to 17 min (both of those: bands at 10 k-points) on 16 vCPUs (Intel Xeon), summing to 97 min.", "PBEsol+U single point, 2 runs (8 atoms, 18 k-points, spin-polarised): 22 to 23 s each on 4 vCPUs (Intel Xeon).", "PBEsol+U search for the lowest filling of the orbitals (8 atoms, 18 k-points, spin-polarised, light settings): 2.8 min on 4 vCPUs (Intel Xeon).", "Together these used 26 vCPU-hours."]}}